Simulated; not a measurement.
{"formula": "Sr2Ca2P2O", "space_group": "I4/mmm", "property": "surface energy and band edges", "of": {"face": "(1 0 1)", "termination": "half a plane of CaO, with Sr at 0.75 Å beneath it as cut"}, "method": {"name": "r²SCAN on a slab, with HSE06 for the band edges that are marked so", "program": "dft", "known_error": "In our tests on ten faces, ionisation energies were on average 0.4 eV off in HSE06 and 0.8 in r²SCAN, and up to 1.1 and 1.7 too low (MgO), and seven faces' affinities 0.3 and 0.4 eV off on average, and up to 0.9 and 1.2; the surface energy is untested."}, "notes": ["The band edges are the crystal's own, and leave out the face's states in the gap.", "The cut leaves half of one plane on each side, and a face that ends in a whole plane can have very different values.", "The cut breaks 10.7 Sr–P (3.29 Å), 5.3 Ca–P (3.08 Å), 2.7 Ca–O (2.28 Å) and 2.7 Sr–O (2.71 Å) bonds per nm², for the two new faces together.", "The slab is bare and stoichiometric. A learned potential (PET-OMat) chose its cut and starting positions, from which r²SCAN relaxed it, with its middle held. A reconstruction may have been missed.", "The remaining notes are on the crystal's structure and ground state.", "The gap in r²SCAN is typically 20 to 30% too narrow, by our tests."], "caution": "Some of these results are doubtful; see the notes after them.", "structure": {"cell": {"a": 4.56, "c": 15.808}, "sites": [["Sr", "4e", 0, 0, 0.1716], ["Ca", "4c", 0, 0.5, 0], ["P", "4e", 0, 0, 0.369], ["O", "2a", 0, 0, 0]], "relaxed_in": "r²SCAN", "starting_structure": "a calculated one, made by putting other elements into a structure from the Materials Project or the Crystallography Open Database and relaxing it with the learned potential PET-OMat", "slab": {"atoms": 84, "thickness_A": 26.3, "surface_cell": {"a": 4.56, "b": 16.45, "gamma": 90.0}}}, "values": {"surface_energy_J_per_m2": 0.92, "ionisation_energy_eV": 2.61, "electron_affinity_eV": 1.1, "ionisation_energy_hse06_eV": 2.83, "electron_affinity_hse06_eV": 0.95, "gap_at_face_eV": 1.31, "empty_surface_states_below_conduction_bottom_eV": 0.2, "tensile_surface_stress_averaged_over_directions_N_per_m": 0.5, "outer_atoms_move_out_from_slab_middle_A": {"Ca": -0.05, "O": -0.07}}, "ground_state": {"method": "r²SCAN", "program": "dft", "energy_above_hull_meV_per_atom": 0, "magnetic_order": "none"}, "notes_on_the_results": {"notes": ["The lowest of the face's empty states lies only 1.30 eV under the vacuum level, and so may reach well outside the face.", "Another cut of this face gives 0.91 J/m², as the mean of its two sides."]}, "run_times": {"this_property": ["The learned potential PET-OMat, first guess at the structure, which DFT may not use (7 atoms): 6 s on 4 vCPUs (AMD EPYC).", "The learned potential PET-OMat, screening and relaxations of candidate slabs, 3 runs (at most 128 atoms): from 45 s (1 face) to 2.1 min (13 faces) on 16 vCPUs, summing to 3.7 min.", "r²SCAN relaxation in a fixed cell (14 atoms, 16 k-points, cell with vacuum, 5 steps): 11 s on 4 vCPUs (AMD EPYC).", "r²SCAN relaxation in a fixed cell, 9 runs (cell with vacuum): from 8 s (21 atoms, 16 k-points, 2 steps) to 1.7 min (84 atoms, 9 k-points, 6 steps) on 16 vCPUs (AMD EPYC), summing to 7.1 min.", "r²SCAN single point, 9 runs: from 6 s (7 atoms, 100 k-points) to 29 s (28 atoms, 9 k-points, cell with vacuum) on 4 vCPUs (AMD EPYC), summing to 2.4 min.", "r²SCAN single point, 12 runs (cell with vacuum): from 14 s (56 atoms, 3 k-points) to 84 s (84 atoms, 14 k-points) on 16 vCPUs (AMD EPYC), summing to 7.9 min.", "r²SCAN single point with band energies, 5 runs (cell with vacuum): from 12 s (21 atoms, 25 k-points, bands at 17 k-points) to 2.2 min (84 atoms, 14 k-points, bands at 13 k-points) on 16 vCPUs (AMD EPYC), summing to 8.2 min.", "r²SCAN single point with band energies (7 atoms, 75 k-points, bands at 1 k-point): 4 s on 4 vCPUs (AMD EPYC).", "HSE06 single point with band energies (7 atoms, 75 k-points, bands at 1 k-point): 16 s on 16 vCPUs (AMD EPYC).", "HSE06 single point, 5 runs (cell with vacuum): from 9 s (14 atoms, 9 k-points) to 2.4 min (56 atoms, 4 k-points) on 16 vCPUs (AMD EPYC), summing to 6.5 min.", "Together these used 9.1 vCPU-hours.", "These runs were for 5 cuts of its faces together."]}}